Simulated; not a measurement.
{"formula": "ScZrTiIn", "space_group": "P4/nmm", "property": "orbital make-up of the electronic states", "method": {"name": "r²SCAN, with Löwdin's projections of the states", "program": "our DFT code", "known_error": "In our tests on 61 crystals, our DFT code and VASP agreed within 0.05 eV on a centre and 1 point on a share nine times in ten, but another choice of orbitals often changes a share by 10 to 60% of itself, and typically moves a centre by 0.1 eV, or by 0.3 for an early metal's d and 0.7 for a metal's p."}, "notes": ["Our DFT code projects the states on free atoms' orbitals, made orthogonal by Löwdin's method, and our own script averages over energy, so counts and shares are approximate.", "A shell's centre is the mean energy of the middle 80% of its filled states, over all its element's atoms, and its marks are the means around their 10% and 90% points. Its count includes its share of the bonds, so a formally empty shell has one too.", "Energies are from the Fermi level, and states are counted down to −17 eV. A shell may have gaps between its marks, so its centre is a mean and needn't be a level. Weight in a distant band can pull a mark far out, and the centre too.", "Densities of states are of both spins, and are converged to about 5%, except beside narrow peaks and in dips. Those at the Fermi level are averaged over about 0.1 eV, so beside a steep edge they take in its tail.", "The rest of the states lies in shells that aren't named, such as most elements' outer s, or in no orbital, as between the atoms. Most metals' empty p shells aren't projected on, so their neighbours' counts and shares take in part of that weight.", "The d shell of Sc is wide enough to take in part of the neighbours' states, so its weight in the filled states and at the Fermi level can be too high.", "These states are calculated without spin–orbit coupling, which would split In 5p.", "The remaining notes are on the crystal's structure and ground state.", "r²SCAN can give a metal moments that are too large, or that the real one lacks, and can choose the wrong order."], "caution": "The crystal's structure or ground state is in some doubt; see the notes after the results.", "values": {"filled_shells": {"Sc 3d": {"electrons_per_atom": 1.9, "centre_eV": -1.11, "lower_mark_eV": -3.2, "upper_mark_eV": -0.2}, "Zr 4d": {"electrons_per_atom": 3.2, "centre_eV": -1.36, "lower_mark_eV": -3.8, "upper_mark_eV": -0.3}, "Ti 3d": {"electrons_per_atom": 2.8, "centre_eV": -1.16, "lower_mark_eV": -2.9, "upper_mark_eV": -0.3}, "In 5s": {"electrons_per_atom": 1.2, "centre_eV": -6.18, "lower_mark_eV": -7.1, "upper_mark_eV": -4.1}, "In 5p": {"electrons_per_atom": 2.7, "centre_eV": -2.31, "lower_mark_eV": -3.9, "upper_mark_eV": -0.9}}, "states_at_the_fermi_level_per_eV_per_atom": 0.85, "mean_states_per_eV_per_atom_in_ranges_from_the_fermi_level": {"−1.5 to 0 eV": 1.09, "−0.3 to 0 eV": 0.84, "0 to 0.3 eV": 0.97, "0 to 1.5 eV": 1.11}, "shares_at_the_fermi_level_percent": {"Ti 3d": 32, "Sc 3d": 29, "Zr 4d": 22, "In 5p": 7, "In 5s": 1, "the rest": 10}, "states_at_the_fermi_level_per_eV_per_atom_of_its_element": {"Sc 3d": 0.99, "Zr 4d": 0.74, "Ti 3d": 1.07, "In 5s": 0.017, "In 5p": 0.23}}, "structure": {"origin_choice": 2, "cell": {"a": 4.313, "c": 9.139}, "sites": [["Sc", "2a", 0.75, 0.25, 0], ["Zr", "2c", 0.25, 0.25, 0.2654], ["Ti", "2b", 0.75, 0.25, 0.5], ["In", "2c", 0.25, 0.25, 0.7371]], "relaxed_in": "r²SCAN", "starting_structure": "a calculated one from the Alexandria database"}, "ground_state": {"method": "r²SCAN", "program": "our DFT code", "energy_above_hull_meV_per_atom": 97, "magnetic_order": "antiferromagnetic"}, "notes_on_the_results": {"notes": ["Within 1.5 eV of the Fermi level the density of states, per eV and atom and averaged over about 0.1 eV, is highest (1.40) at +0.85 eV. Within 1.5 eV of the Fermi level it is lowest (0.83) at −0.15 eV.", "The remaining notes are on the crystal's structure and ground state.", "In its magnetic order, a distortion strains the crystal by up to 0.7% and shifts atoms by up to 0.03 Å, which is averaged out in the structure that is given."]}, "run_times": {"this_property": ["Our DFT code, r²SCAN single point with density of states (16 atoms, 128 k-points, 960-point k-mesh for the density of states, spin-polarised): 2.6 min on 16 vCPUs (Intel Xeon)."]}}